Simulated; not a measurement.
{"formula": "Cu2RhGe", "space_group": "Fmmm", "property": "electric field gradients and quadrupole couplings", "method": {"name": "r²SCAN", "program": "dft", "known_error": "In our tests on 74 crystals, 83 quadrupole couplings of various elements lay typically 10% from the measured ones, and within 25% four times in five, though small ones can be far off."}, "notes": ["The gradients are for atoms at rest. Vzz is the tensor's principal value of largest size. A coupling is the size of eQVzz/h, for the isotope's tabulated quadrupole moment Q (Stone, IAEA, INDC(NDS)-0833, 2021). A site's number counts its element's sites in the structure's order."], "caution": "Some of these results are doubtful; see the notes after them.", "structure": {"cell": {"a": 7.022, "b": 7.384, "c": 7.901}, "sites": [["Cu", "8f", 0.25, 0.25, 0.25], ["Cu", "8i", 0, 0, 0.2304], ["Rh", "8g", 0.2846, 0, 0], ["Ge", "8h", 0, 0.231, 0]], "relaxed_in": "r²SCAN", "starting_structure": "a calculated one from the Alexandria database"}, "values": {"sites": {"Cu1": {"Vzz_1e21_V_per_m2": -4.65, "asymmetry": 0.52, "Vzz_axis": "along b", "isotope": "63Cu", "quadrupole_coupling_size_MHz": 24.7, "highest_NQR_line_MHz": 12.9}, "Cu2": {"Vzz_1e21_V_per_m2": -4.68, "asymmetry": 0.76, "Vzz_axis": "along a", "isotope": "63Cu", "quadrupole_coupling_size_MHz": 24.9, "highest_NQR_line_MHz": 13.6}, "Rh": {"Vzz_1e21_V_per_m2": -6.63, "asymmetry": 0.66}, "Ge": {"Vzz_1e21_V_per_m2": 6.86, "asymmetry": 0.46, "isotope": "73Ge", "quadrupole_coupling_size_MHz": 32.5, "highest_NQR_line_MHz": 5.33}}}, "ground_state": {"method": "r²SCAN", "program": "dft", "energy_above_hull_meV_per_atom": 109, "magnetic_order": "none"}, "notes_on_the_results": {"notes": ["By Löwdin's projections, Cu1's d orbitals hold 9.74 electrons, and dxy + dx²−y² − (dxz + dyz)/2 − dz² is −0.03, with z along the axis of Vzz; Cu2's d orbitals hold 9.73 electrons, and dxy + dx²−y² − (dxz + dyz)/2 − dz² is −0.04, with z along the axis of Vzz. These counts move charge from anions to cations, so they compare only between sites with like neighbours, and to about 0.03 electron. A positive imbalance makes Vzz more positive, but uneven p orbitals, which aren't counted, often outweigh it.", "At Rh and Ge, a coarser mesh of k-points may change the gradient by up to a quarter, or by 0.04 × 10²¹ V/m² where it is small."]}, "run_times": {"this_property": ["r²SCAN single point with electric field gradients, 2 runs (8 atoms): 30 s (2,025 k-points) and 51 s (16×16×16 k-mesh) on 16 vCPUs (Intel Xeon).", "r²SCAN single point (8 atoms, 10×10×10 k-mesh): 88 s on 4 vCPUs (Intel Xeon).", "Together these used 27 vCPU-minutes."]}}